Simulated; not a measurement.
{"property": "capture of carriers at a defect's level", "host": "germanium", "formula": "Ge", "space_group": "Fd-3m", "defect": "Ti on a site of Ge", "symbol": "Ti_Ge", "level": "(-1/-2)", "method": "Every value is calculated by DFT, and not measured, in our plane-wave PAW DFT code. Each is under its method's name: the screened hybrid HSE06; DD-r²SCAN, which is r²SCAN with a share of 1/ε∞ = 0.065 of unscreened exact exchange; the middle-range hybrid HISS; or plain r²SCAN, whose gap is too narrow. The cell has 216 sites, on the measured lattice (at 298 K, doi:10.1107/S0021889875010965), with a shifted 2×2×2 k-mesh and smooth cutoffs centred on 360 eV (HSE06 and HISS) and 390 eV (DD-r²SCAN and r²SCAN). The defect's runs and the band edges take large frozen cores for Ge. Each charge's start came from a search of many sites, shapes and spins in r²SCAN and HSE06. HSE06 relaxed those starts. To find two states that a downhill path joins, one charge's structure is then given the other charge and relaxed. Each method relaxed both states at those spins, and followed each along the line through the minima, with closed shells kept unpolarised. Lower electronic states were searched for at both minima's structures, and not at the other points. The points take a looser SCF tolerance than the default, which moved a test's energy by under 0.2 meV. Where the carrier leaves its orbital on the defect, the difference of the two curves is extended as a straight line. Levels have Kumagai and Oba's correction (Phys. Rev. B 89, 195205), and count from that method's own band edges. Cross-sections follow Alkauskas, Yan and Van de Walle (Phys. Rev. B 90, 075202), on each method's anharmonic curves. All take HSE06's electron–phonon coupling with the bands within 26 meV of the edge, uncorrected for the cell's charge, and a point charge's Sommerfeld factor at HSE06's harmonic mean mass. That analysis is by our own code. There is no spin–orbit coupling, dispersion term, vibrational entropy or narrowing of the gap by vibrations.", "lab_check": {"result": "This kind missed most of the marks that were set before it was compared with measurements. Only its levels passed. The figures are HSE06's, mostly for Si, Ge and GaN, and no gate oxide or silicon nitride was checked.", "levels": "Passed in HSE06 and DD-r²SCAN, and missed in the other two. 55 of 57 were found, and missed by 0.13 eV on average (10% of the gap), and by up to 0.67. DD-r²SCAN's missed by 0.13, HISS's by 0.18 and r²SCAN's by 0.28. Differences within a host missed by 0.14 eV, which is 90% of their mean size, though those over 0.2 eV had the right sign in 93% of pairs. The only three in oxides (Ga₂O₃ and ZnO) were all about 0.4 eV too shallow (34 to 71% of their depth). HSE06's gaps of GaN and AlN are 8% too narrow, and the other hybrids' 5 to 16% too wide. Oxides' gaps may be further off.", "relaxation_energies": "Missed. 20 were too large by 0.17 eV on average (53% of the measured mean), as an offset and not a factor, and the other hybrids' were larger still. In GaN about 0.07 eV of that comes from how the measured ones are defined. Changes within a host were good to 28%, and those over 0.1 eV had the right sign in 96% of pairs. Ten phonon energies were 37% too low, largely as they leave out the ions beyond the cell.", "light": "Missed. All 16 energies were too low, by 0.45 eV on average (17%; DD-r²SCAN's missed by 12% and HISS's by 11%) and by up to 1.3 in ZnO, though changes over 0.2 eV within a host all had the right sign. Ten widths in GaN were within 11% on average, but their order was unreliable.", "cross_sections": "Missed badly. 30 of 44 got a value. The 16 that release under three times their relaxation energy were off by a median factor of 10, and by up to 10⁵. The other 14 were off by a median factor of about 6,000, and by up to 10¹⁰ or more, nearly all too low, as were all 7 at attractive centres.", "barriers": "Missed. The cross-sections' own had a value for only 11, which missed by 0.02 eV on average, or as much as their size. Of the 16 classical barriers on the curves, 8 were under 0.1 eV, and the rest were 0.12 to 2.3 eV. So a high barrier or a small cross-section here doesn't show that the real capture is slow."}, "known_error": "A random sample, of 69 levels of 25 defects, was repeated in HSE06 in a cell about twice as large, at one k-point. In gaps over 2 eV the levels moved by 0.3% of the gap on average, the relaxation energies by 1.5% of their mean and the barriers by 5% of theirs. In narrower gaps those were 1.3%, 7% and 27%, the last mostly in a few cases. Cross-sections typically moved under twofold, but at worst by over 10⁵ (in Ge). By the later, fuller set of those repeats, about one in nine distances between the minima, and one in seven Huang–Rhys factors, moved by 10% or more. Searching 26 crossings in all coordinates changed their barriers by about 20% of their mean, and lowered 5 by over 0.1 eV. In a small cell, VASP's HSE06 repeated 172 sums of the two relaxation energies to 0.3% of their mean in the wider gaps, and to 0.5% in the narrower. In one more it ended in another electronic state, and was 55% higher. A barrier that rests on an extended curve is rough. Searching 47 defects again, with three times the random moves, found a state that was over 0.1 eV lower at 5 of their 154 stable charges (3%), all in oxides.", "definitions": "Q is the mass-weighted distance along the straight line from the higher charge's minimum (x = 0) to the lower's (x = 1). A charge's relaxation energy is its energy at the other's structure above its own minimum. Its phonon energy is from the cell's curvature along Q about that minimum, and its Huang–Rhys factor counts the phonons in its relaxation. A barrier on the curves is the least classical energy at which the two states meet, with the carrier at its band's edge. Tunnelling or a crossing off the line can make a real activation energy far lower, and a repulsive centre's field adds to it. Marcus's is (released − λ)²/4λ, for the mean relaxation energy λ, where the two are within twofold. A capture is inverted if it releases more than the final charge's relaxation energy. Light's energies are vertical ones, between the level and that band's edge. They're given where they lie in the gap and both charges keep the carrier on the defect, and don't show that it glows. A width is at half height, for a Gaussian. It takes one vibration along the line for all those in the cell, and so is narrower than they would give wherever soft and stiff ones both take part. A cross-section is for direct capture by many phonons alone, into one final structure, and is the coefficient over √(3kT/m), with the density-of-states mass. It leaves out capture through excited or hydrogen-like states, other vibrations, Auger capture and light, so a real one can be far larger. The carrier is taken to be in its band, though many oxides trap holes by themselves. A host's atom between the sites, with an empty site beside it, has sometimes just swung aside by about 1 Å, with its bonds whole. A small v is a vacancy.", "notes_with_values_in_HSE06_unless_they_name_another_method": ["Some of these results are doubtful; see the notes after them."], "band_gap_eV": {"HSE06": 0.79, "DD-r²SCAN": 0.7, "HISS": 1.06, "r²SCAN": 0.45}, "level_above_valence_band_eV": {"HSE06": 0.85, "DD-r²SCAN": 0.81, "HISS": 1.03, "r²SCAN": 0.67}, "distance_between_the_minima_u½Å": {"HSE06": 2.07, "DD-r²SCAN": 1.96, "HISS": 1.76, "r²SCAN": 1.91}, "longest_move_of_an_atom_Å": {"HSE06": 0.09, "DD-r²SCAN": 0.09, "HISS": 0.1, "r²SCAN": 0.09}, "states": [{"charge": -1, "net_spin_μB": 1, "structure_in_HSE06": "One Ti lies between the sites, with 9 Ge at 2.54 to 3.01 Å. A 4-fold site of Ge is empty, 2.20 Å from the Ti.", "relaxation_energy_eV": {"HSE06": 0.07, "DD-r²SCAN": 0.06, "HISS": 0.07, "r²SCAN": 0.05}, "phonon_energy_meV": {"HSE06": 12, "DD-r²SCAN": 12, "HISS": 14, "r²SCAN": 12}, "Huang_Rhys_factor": {"HSE06": 5.6, "DD-r²SCAN": 5.2, "HISS": 5.0, "r²SCAN": 4.7}}, {"charge": -2, "net_spin_μB": 2, "structure_in_HSE06": "One Ti lies between the sites, with 9 Ge at 2.59 to 2.93 Å. A 4-fold site of Ge is empty, 2.26 Å from the Ti.", "relaxation_energy_eV": {"HSE06": 0.07, "DD-r²SCAN": 0.06, "HISS": 0.07, "r²SCAN": 0.04}, "phonon_energy_meV": {"HSE06": 12, "DD-r²SCAN": 11, "HISS": 14, "r²SCAN": 11}, "Huang_Rhys_factor": {"HSE06": 5.8, "DD-r²SCAN": 5.1, "HISS": 5.1, "r²SCAN": 4.2}}], "electron_capture": {"reaction": "Ti_Ge(-1) + e⁻ → Ti_Ge(-2)", "centre": "repulsive", "energy_released_eV": {"HSE06": -0.05, "DD-r²SCAN": -0.11, "HISS": 0.03, "r²SCAN": -0.23}, "barrier_rests_on_an_extended_curve_in": "DD-r²SCAN and r²SCAN", "barrier_on_the_curves_eV": {"HSE06": 0.05, "DD-r²SCAN": 0.12, "HISS": 0.01, "r²SCAN": 0.38}, "Marcus's_barrier_eV": {"HSE06": 0.05, "DD-r²SCAN": 0.12, "HISS": 0.01, "r²SCAN": 0.39}, "absorbed_light_that_frees_the_carrier_eV": {"HISS": 0.1}, "direct_multiphonon_cross_section_at_300_K_cm²": {"HSE06": 1.1e-17, "DD-r²SCAN": 2e-18, "r²SCAN": 5.1e-22}, "its_range_among_the_hybrids_in_decades": 0.7, "in_HSE06": {"coupling_eV_per_u½Å": 0.0033, "coupling_taken_at": "Ti_Ge(-1)", "Sommerfeld_factor_at_300_K": 0.17, "coefficient_at_300_K_cm³_per_s": 2.7e-10, "cross_section_cm²": {"150 K": 1.3e-18, "450 K": 2e-17}, "its_activation_energy_near_300_K_eV": 0.05}}, "hole_capture": {"reaction": "Ti_Ge(-2) + h⁺ → Ti_Ge(-1)", "centre": "attractive", "energy_released_eV": {"HSE06": 0.85, "DD-r²SCAN": 0.81, "HISS": 1.03, "r²SCAN": 0.67}, "barrier_rests_on_an_extended_curve_in": "HSE06, DD-r²SCAN, HISS and r²SCAN", "barrier_on_the_curves_eV": {"HSE06": "over 2.5", "DD-r²SCAN": "over 2.5", "HISS": "over 2.5", "r²SCAN": "over 2.5"}, "Marcus's_barrier_eV": {"HSE06": 2.27, "DD-r²SCAN": 2.35, "HISS": "over 2.5", "r²SCAN": 1.98}, "emitted_light_eV": {"HSE06": 0.78, "HISS": 0.96}, "its_width_at_0_K_eV": {"HSE06": 0.05, "HISS": 0.07}, "doubts_on_the_cross_section": "In HSE06 the capture releases over three times its relaxation energy, where one vibration gives far too little, and other routes usually take over. An attractive centre often captures much faster through its hydrogen-like states.", "direct_multiphonon_cross_section_at_300_K_cm²": {"HSE06": "under 1e-24", "DD-r²SCAN": "under 1e-24", "HISS": "under 1e-24", "r²SCAN": "under 1e-24"}, "in_HSE06": {"coupling_eV_per_u½Å": 0.0071, "coupling_taken_at": "Ti_Ge(-1)", "Sommerfeld_factor_at_300_K": 5.9}}, "agreement_between_methods": {"the_level_lies": {"outside the gap": "HSE06, DD-r²SCAN and r²SCAN", "in the gap's upper half": "HISS"}, "the_lower_barrier_on_the_curves_is": {"the electron's": "HSE06, DD-r²SCAN, HISS and r²SCAN"}, "the_electron's_capture_is": {"not inverted": "HSE06, DD-r²SCAN, HISS and r²SCAN"}, "the_hole's_capture_is": {"inverted": "HSE06, DD-r²SCAN, HISS and r²SCAN"}, "range_of_λ_among_the_hybrids_as_percent_of_its_mean": 13}, "atoms_in_HSE06": {"orbital_that_takes_the_carrier": "By Löwdin's projections at x = 0.5 and one k-point, which can make like atoms differ, it has 48% on Ti1 (mostly d), 6% on Ge8 (mostly p), 5% on Ge4 (mostly p) and 5% on Ge3 (mostly p), and 9% on the half of the atoms that is furthest from the defect.", "bonds_and_near_distances_that_change_most_Å_from_-1_to_-2": ["Ge7–Ti1 2.676 → 2.592", "Ge10–Ti1 3.012 → 2.932", "Ge9–Ti1 3.012 → 2.932", "Ge3–Ti1 2.541 → 2.602", "Ge4–Ti1 2.540 → 2.601", "Ge7–Ge2 2.563 → 2.617"], "columns": "atom | place at x = 0, in Å from the defect's middle | move to x = 1, in Å | moments at x = 0 and 1, in μB", "nearest_atoms": ["Ti1 | 0.62 -0.62 0.67 | 0.06 -0.06 -0.02 | 0.83 1.20", "Ge1 | -1.78 1.79 -1.82 | 0.03 -0.04 0.03 | 0.00 0.01", "Ge2 | 0.59 -0.59 -1.95 | -0.05 0.04 0.00 | 0.02 0.06", "Ge3 | 0.59 1.92 0.57 | -0.05 -0.01 -0.07 | 0.00 0.06", "Ge4 | -1.92 -0.60 0.57 | 0.01 0.05 -0.07 | 0.00 0.06", "Ge5 | -0.72 -2.26 2.19 | -0.04 0.06 -0.03 | 0.02 0.03", "Ge6 | 2.26 0.72 2.19 | -0.06 0.04 -0.03 | 0.02 0.03", "Ge7 | 2.21 -2.21 -0.80 | 0.00 0.00 -0.01 | 0.02 0.03", "Ge8 | 0.81 -0.81 3.58 | -0.03 0.03 0.00 | 0.01 0.06", "Ge9 | 0.80 -3.63 0.75 | -0.01 0.01 -0.01 | 0.02 0.06", "Ge10 | 3.63 -0.80 0.75 | -0.01 0.01 -0.01 | 0.02 0.06"]}, "curves_in_HSE06": {"columns": "x | Q in u½Å | the cell's energy in eV above its own minimum, of Ti_Ge(-1) | of Ti_Ge(-2). Brackets mark a point that the curve leaves out, as one charge's electrons are changing their state there or before it, and a dash one that wasn't obtained.", "points": ["-5.29 | -10.92 | 2.584 | –", "-3.93 | -8.11 | 1.402 | (1.722)", "-2.67 | -5.51 | 0.622 | 0.916", "-1.40 | -2.90 | 0.161 | 0.385", "0.00 | 0.00 | 0.000 | 0.067", "0.25 | 0.52 | 0.004 | 0.038", "0.50 | 1.03 | 0.017 | 0.017", "0.75 | 1.55 | 0.039 | 0.004", "1.00 | 2.07 | 0.067 | 0.000", "2.44 | 5.05 | (0.297) | 0.155", "3.78 | 7.82 | – | 0.643", "4.96 | 10.24 | – | 1.436", "6.12 | 12.63 | – | 2.647"]}, "host_crystal": {"primitive_cell_Å": ["0.0000 2.8289 -2.8289", "-2.8285 -2.8288 0.0000", "0.0000 2.8289 2.8289"], "supercell_matrix": [[3, 6, 3], [3, 0, 3], [3, 0, -3]], "nearest_image_Å": 17, "means_over_directions_in_HSE06": {"optical_permittivity": 15.36, "static_permittivity": 15.4}, "masses_of_one_band_and_valley_in_HSE06": {"electron": {"density_of_states": 0.21, "harmonic_mean": 0.12}, "hole": {"density_of_states": 0.39, "harmonic_mean": 0.077}}}, "notes_on_the_results": {"notes_with_values_in_HSE06_unless_they_name_another_method": ["This Ti_Ge(-1) lies 0.47 eV above the lowest that was found at that charge, and so is metastable. The level between the two charges' lowest states is at 1.32 eV from the valence band's edge.", "In Ti_Ge(-1), Ti has left its site.", "In Ti_Ge(-2), Ti has left its site.", "Ti_Ge(-2) has a lower state in which a carrier is spread over the cell, which isn't counted.", "In HSE06, DD-r²SCAN and r²SCAN the level lies outside the gap, so one of the two charges would give up its carrier to a band.", "In r²SCAN the curves leave out one or more points at or between the minima, from where the energy or slope breaks from their trend, so barriers beyond that are less sure."]}, "run_times": ["HSE06 relaxation and search for lower electronic states in our DFT code, 4 runs (216 atoms): 48 to 100 s each on one H200.", "HSE06 in our DFT code: both charges' relaxations, the points of both curves, and the searches for lower electronic states (216 atoms): 614 s on one H200.", "HSE06 relaxation of the perfect supercell, and band edges in the primitive cell, in our DFT code (216 atoms): 15 s on one H100.", "HSE06 electron–phonon couplings with the band edges in our DFT code (216 atoms): 475 s on one H200.", "DD-r²SCAN in our DFT code: both charges' relaxations, the points of both curves, and the searches for lower electronic states (216 atoms): 732 s on one H200.", "DD-r²SCAN relaxation of the perfect supercell, and band edges in the primitive cell, in our DFT code (216 atoms): 21 s on one H200.", "HISS in our DFT code: both charges' relaxations, the points of both curves, and the searches for lower electronic states (216 atoms): 842 s on one H200.", "HISS relaxation of the perfect supercell, and band edges in the primitive cell, in our DFT code (216 atoms): 36 s on one H200.", "r²SCAN in our DFT code: both charges' relaxations, the points of both curves, and the searches for lower electronic states (216 atoms): 2,996 s on 32 vCPUs (AMD EPYC).", "r²SCAN relaxation of the perfect supercell, and band edges in the primitive cell, in our DFT code (216 atoms): 46 s on 32 vCPUs (AMD EPYC)."]}